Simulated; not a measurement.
{"material": "amorphous Al₆₀La₃₄Ta₆ oxide", "family": "amorphous high-κ oxides", "design": {"base": "Al", "second": "Ta", "second_percent": 6, "third": "La", "third_percent": 34, "fourth": null, "fourth_percent": 0, "nitrogen": 0}, "nominal_atomic_percent": {"Al": 23.44, "La": 13.28, "O": 60.94, "Ta": 2.34}, "method": "One cell of this glass, which learned potentials quenched from the melt and DFT then relaxed. One cell's values scatter about the glass's. Springs kept the hot anions from pairing. So fast a quench leaves more disorder than a real glass has, and the composition may really crystallise or unmix. VASP then calculated the cells in r²SCAN+rVV10 at one k-point, without spin. A cell counts as relaxed if no force is over 0.15 eV/Å. A learned potential proposes how the ions follow a strain or a field, and directions in which it slides are pinned. That can leave one cell's modulus a fifth too high. The moduli are Voigt's averages, an upper bound. Neighbours are counted within 1.32 times the cation's usual distance to its three nearest anions, and their means are over the cations. The mean bond length averages each kind of bond's median. The formation energy is from the elements' crystals and molecules, whose runs had their own cutoff and k-meshes, with no correction. The electrons' responses are plain r²SCAN's. The spectrum is of independent electrons on a finer mesh, with the empty bands raised by HSE06's shift. Tauc's line is fitted where α is 30,000 to 200,000 per cm, and no gap is given where it ends well below the cells' lowest transitions. The index is at 633 nm, from ε∞ in a finite field, with that spectrum's dispersion.", "check_against_measurements": {"summary": "Against measurements on dense films and bulk glasses of oxides and oxynitrides, this method's mean error, and its root-mean-square error in a change, were: density 1% low and 5% (45 cases); Young's modulus 18% low and 21% (29 cases); index 1% high and 3% (34 cases); dielectric constant κ 3% low and 37% (76 cases); Tauc gap 13% low and 23% (31 cases, and 1 with no value). Over amorphous materials of all sorts, they were 1% high and 2% for 50 bond lengths, and 1% high and 13% for 53 coordination numbers. No formation energy or thermal conductivity was compared.", "properties": {"density": {"bar": "met", "least_change_taken_as_resolved": "12%"}, "Young's modulus": {"bar": "missed, with an error in a change of 21% (23% among films), against a bar of 11% and 64% for predicting no change", "least_change_taken_as_resolved": "26%"}, "refractive index": {"bar": "missed, with an error in a change of 4.1% among films, against a bar of 3.5% and 19% for predicting no change", "least_change_taken_as_resolved": "7%"}, "dielectric constant κ": {"bar": "missed, with an error in a change of 37% (45% among films), against a bar of 15% and 90% for predicting no change", "least_change_taken_as_resolved": "57%"}, "Tauc gap": {"bar": "missed, with an error in a change of 23%, against a bar of 9% and 39% for predicting no change", "least_change_taken_as_resolved": "26%"}, "mean bond length": {"bar": "missed, with an error in a change of 2.7% among films, against a bar of 2% and 22% for predicting no change", "least_change_taken_as_resolved": "4%"}, "mean coordination number": {"bar": "missed, with an error in a change of 13% (15% among films), against a bar of 10% and 69% for predicting no change", "least_change_taken_as_resolved": "17%"}}}, "known_limit": "In the comparison with measurements, five of nine films with much La or Zr had a calculated κ of 1.6 to 1.8 times the measured one, though two of LaLuO₃ had a third too little. So a rise in κ that comes from adding either may not be real.", "atoms_in_the_cell": {"Al": 22, "La": 13, "O": 60, "Ta": 3}, "density_g_per_cm3": 4.904, "youngs_modulus_gpa": 115.404, "mean_coordination": 5.579, "mean_bond_length_angstrom": 2.155, "formation_energy_ev_per_atom": -3.443, "static_dielectric_constant": 14.105, "refractive_index": 1.853, "tauc_gap_ev": 5.694, "bulk_modulus_gpa": 96.902, "shear_modulus_gpa": 44.335, "electronic_dielectric_constant": 3.353, "hse06_gap_between_levels_at_gamma_ev": 5.567, "failures": [], "structure_from_the_learned_potential": {"cubic_cell_side_angstrom": 10.984, "positions_angstrom": {"Al": [[2.765, 6.325, 9.713], [10.507, 6.75, 5.177], [1.682, 8.947, 0.519], [4.266, 6.066, 6.621], [6.633, 10.799, 6.882], [9.681, 3.969, 0.329], [1.019, 3.676, 9.747], [7.943, 2.666, 2.26], [8.91, 1.544, 5.388], [8.254, 1.699, 8.428], [0.374, 1.534, 7.603], [10.242, 9.773, 4.68], [10.215, 7.835, 2.372], [7.742, 5.702, 1.65], [4.225, 0.793, 5.61], [1.443, 6.977, 7.551], [9.008, 4.388, 4.299], [3.817, 10.206, 2.94], [0.496, 5.0, 2.859], [4.789, 8.864, 5.377], [4.846, 1.721, 3.0], [1.773, 10.06, 6.269]], "La": [[3.43, 9.841, 8.778], [6.011, 3.396, 5.654], [6.542, 5.142, 9.386], [9.851, 6.917, 10.271], [7.703, 7.659, 6.527], [4.98, 7.765, 0.879], [9.772, 4.404, 7.387], [9.853, 0.311, 10.947], [3.621, 2.7, 8.3], [1.355, 2.034, 4.229], [4.229, 4.234, 0.901], [7.428, 10.486, 3.274], [5.68, 0.997, 0.017]], "O": [[5.243, 3.187, 10.071], [5.268, 10.957, 2.26], [8.952, 5.882, 5.207], [0.851, 10.436, 4.872], [4.504, 3.493, 3.514], [9.308, 9.222, 9.856], [3.563, 10.048, 5.98], [2.466, 4.548, 10.124], [10.642, 3.946, 3.987], [2.822, 8.055, 10.505], [3.435, 2.337, 5.99], [7.876, 3.395, 8.405], [8.076, 4.372, 2.821], [7.178, 9.501, 7.978], [3.65, 6.28, 2.365], [0.099, 6.677, 3.493], [9.985, 1.365, 8.7], [4.438, 8.756, 3.676], [0.361, 6.076, 6.525], [8.385, 3.33, 5.529], [8.927, 10.765, 5.156], [3.094, 6.446, 7.951], [7.729, 1.197, 6.808], [1.166, 10.428, 10.662], [2.068, 4.288, 3.204], [9.015, 2.442, 0.87], [7.106, 7.59, 10.312], [1.168, 3.071, 8.085], [6.368, 9.709, 5.467], [6.053, 5.79, 1.446], [10.59, 1.901, 6.037], [8.474, 6.252, 8.147], [3.432, 0.821, 9.997], [5.155, 7.614, 6.552], [0.924, 1.049, 2.111], [9.78, 9.381, 3.032], [3.39, 0.67, 3.896], [7.641, 10.224, 0.768], [1.066, 2.224, 10.745], [2.907, 6.038, 5.394], [10.842, 4.864, 1.27], [7.597, 0.609, 9.617], [5.322, 5.499, 4.966], [8.752, 7.092, 1.821], [4.463, 6.112, 10.35], [5.386, 9.68, 10.177], [1.684, 0.38, 7.474], [3.602, 1.871, 1.488], [8.498, 1.64, 3.554], [8.3, 5.033, 0.116], [6.27, 2.342, 1.936], [5.695, 1.289, 4.614], [10.381, 4.277, 9.732], [1.64, 8.67, 7.266], [2.767, 9.917, 1.568], [0.94, 6.648, 9.227], [5.024, 4.629, 7.452], [5.094, 0.628, 7.29], [0.296, 8.047, 1.006], [9.922, 8.318, 5.608]], "Ta": [[7.39, 9.398, 9.951], [3.687, 5.249, 3.886], [2.108, 0.941, 0.671]]}}, "structure_relaxed_by_dft": {"cubic_cell_side_angstrom": 10.974, "positions_angstrom": {"Al": [[2.762, 6.317, 9.703], [10.518, 6.742, 5.165], [1.674, 8.931, 0.524], [4.283, 6.056, 6.614], [6.617, 10.801, 6.868], [9.685, 3.96, 0.327], [1.013, 3.669, 9.738], [7.947, 2.655, 2.261], [8.898, 1.542, 5.392], [8.242, 1.706, 8.428], [0.375, 1.521, 7.601], [10.23, 9.775, 4.677], [10.191, 7.833, 2.372], [7.729, 5.69, 1.653], [4.203, 0.792, 5.602], [1.46, 6.951, 7.526], [8.997, 4.396, 4.295], [3.799, 10.182, 2.937], [0.506, 5.005, 2.851], [4.786, 8.844, 5.369], [4.833, 1.712, 2.998], [1.771, 10.043, 6.255]], "La": [[3.404, 9.823, 8.783], [6.017, 3.376, 5.651], [6.544, 5.133, 9.394], [9.83, 6.918, 10.242], [7.741, 7.693, 6.511], [4.975, 7.753, 0.888], [9.78, 4.394, 7.371], [9.85, 0.3, 10.93], [3.612, 2.719, 8.27], [1.338, 2.039, 4.222], [4.199, 4.23, 0.903], [7.408, 10.497, 3.278], [5.666, 1.006, 0.02]], "O": [[5.236, 3.189, 10.073], [5.253, 10.925, 2.257], [8.95, 5.894, 5.195], [0.848, 10.45, 4.865], [4.516, 3.49, 3.5], [9.296, 9.22, 9.832], [3.561, 10.032, 5.966], [2.465, 4.54, 10.107], [10.635, 3.96, 3.988], [2.813, 8.038, 10.499], [3.404, 2.338, 5.969], [7.872, 3.404, 8.403], [8.063, 4.358, 2.818], [7.163, 9.511, 7.971], [3.64, 6.288, 2.368], [0.109, 6.679, 3.479], [9.973, 1.364, 8.698], [4.438, 8.734, 3.667], [0.373, 6.047, 6.509], [8.381, 3.336, 5.527], [8.906, 10.747, 5.177], [3.118, 6.452, 7.95], [7.71, 1.214, 6.807], [1.172, 10.407, 10.639], [2.074, 4.284, 3.199], [9.012, 2.435, 0.868], [7.106, 7.584, 10.325], [1.164, 3.062, 8.077], [6.355, 9.708, 5.453], [6.041, 5.751, 1.423], [10.571, 1.906, 6.043], [8.474, 6.267, 8.132], [3.421, 0.834, 9.983], [5.167, 7.606, 6.544], [0.919, 1.043, 2.105], [9.752, 9.38, 3.035], [3.384, 0.665, 3.889], [7.634, 10.233, 0.771], [1.053, 2.22, 10.732], [2.899, 6.011, 5.412], [10.852, 4.854, 1.259], [7.572, 0.613, 9.606], [5.322, 5.493, 4.974], [8.722, 7.083, 1.854], [4.452, 6.107, 10.346], [5.367, 9.67, 10.167], [1.685, 0.368, 7.465], [3.603, 1.858, 1.493], [8.507, 1.644, 3.565], [8.308, 5.032, 0.123], [6.277, 2.301, 1.953], [5.684, 1.282, 4.614], [10.366, 4.27, 9.714], [1.646, 8.646, 7.24], [2.762, 9.904, 1.558], [0.945, 6.631, 9.205], [5.026, 4.612, 7.448], [5.075, 0.643, 7.279], [0.275, 8.05, 1.0], [9.952, 8.314, 5.605]], "Ta": [[7.372, 9.4, 9.946], [3.687, 5.244, 3.889], [2.107, 0.935, 0.659]]}}, "run_times": ["melt and quench on the learned potential PET-MAD-S 1.6 (with VASP's single points, to correct its pressure), 6 runs (97 to 103 atoms): 4,574 to 7,200 s each on 4 vCPUs (AMD EPYC).", "r²SCAN+rVV10 relaxation in VASP, 6 runs (97 to 103 atoms): 240 to 1,425 s each on 16 vCPUs (AMD EPYC, Intel Xeon).", "r²SCAN response to a field in VASP, 4 runs (97 to 98 atoms): 1,401 to 4,226 s each on 16 vCPUs (AMD EPYC, Intel Xeon).", "r²SCAN+rVV10 force constants in VASP, 4 runs (97 to 98 atoms): 694 to 1,811 s each on 16 vCPUs (AMD EPYC).", "r²SCAN+rVV10 elastic constants in VASP, 6 runs (97 to 103 atoms): 950 to 2,635 s each on 16 vCPUs (AMD EPYC, Intel Xeon).", "HSE06 levels in VASP, 4 runs (97 to 98 atoms): 152 to 279 s each on 16 vCPUs (AMD EPYC, Intel Xeon).", "r²SCAN optical spectrum in VASP, 4 runs (97 to 98 atoms): 542 to 1,308 s each on 16 vCPUs (AMD EPYC, Intel Xeon)."]}